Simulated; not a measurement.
{"formula": "SrNiSiN", "space_group": "P4/nmm", "property": "orbital make-up of the electronic states", "method": {"name": "r²SCAN, with Löwdin's projections of the states", "program": "our DFT code", "known_error": "In our tests on 61 crystals, our DFT code and VASP agreed within 0.05 eV on a centre and 1 point on a share nine times in ten, but another choice of orbitals often changes a share by 10 to 60% of itself, and typically moves a centre by 0.1 eV, or by 0.3 for an early metal's d and 0.7 for a metal's p."}, "notes": ["Our DFT code projects the states on free atoms' orbitals, made orthogonal by Löwdin's method, and our own script averages over energy, so counts and shares are approximate.", "A shell's centre is the mean energy of the middle 80% of its filled states, over all its element's atoms, and its marks are the means around their 10% and 90% points. Its count includes its share of the bonds, so a formally empty shell has one too.", "What a shell has below the lowest energy that is counted, as in the 2s bands of N, O and F, is left out, so its count can be short.", "Energies are from the Fermi level, and states are counted down to −12 eV. A shell may have gaps between its marks, so its centre is a mean and needn't be a level. Weight in a distant band can pull a mark far out, and the centre too.", "Densities of states are of both spins, and are converged to about 5%, except beside narrow peaks and in dips. Those at the Fermi level are averaged over about 0.1 eV, so beside a steep edge they take in its tail.", "The rest of the states lies in shells that aren't named, such as most elements' outer s, or in no orbital, as between the atoms. Most metals' empty p shells aren't projected on, so their neighbours' counts and shares take in part of that weight.", "The empty d shell of Sr is projected on for the shares, and not for the counts.", "The d shell of Sr is wide enough to take in part of the neighbours' states, so its weight at the Fermi level can be too high."], "values": {"filled_shells": {"Ni 3d": {"electrons_per_atom": 8.9, "centre_eV": -2.48, "lower_mark_eV": -4.0, "upper_mark_eV": -1.5}, "Si 3p": {"electrons_per_atom": 2.6, "centre_eV": -4.02, "lower_mark_eV": -6.9, "upper_mark_eV": -1.4}, "N 2p": {"electrons_per_atom": 4.6, "centre_eV": -3.03, "lower_mark_eV": -4.9, "upper_mark_eV": -1.5}}, "states_at_the_fermi_level_per_eV_per_atom": 0.34, "mean_states_per_eV_per_atom_in_ranges_from_the_fermi_level": {"−1.5 to 0 eV": 0.25, "−0.3 to 0 eV": 0.32, "0 to 0.3 eV": 0.32, "0 to 1.5 eV": 0.28}, "shares_at_the_fermi_level_percent": {"Ni 3d": 36, "Si 3p": 23, "N 2p": 16, "Sr 4d": 15, "the rest": 11}, "states_at_the_fermi_level_per_eV_per_atom_of_its_element": {"Sr 4d": 0.2, "Ni 3d": 0.48, "Si 3p": 0.3, "N 2p": 0.21}}, "structure": {"origin_choice": 2, "cell": {"a": 3.77, "c": 8.712}, "sites": [["Sr", "2c", 0.25, 0.25, 0.3529], ["Ni", "2a", 0.75, 0.25, 0], ["Si", "2c", 0.25, 0.25, 0.847], ["N", "2c", 0.25, 0.25, 0.6532]], "relaxed_in": "r²SCAN", "starting_structure": "a calculated one from the Alexandria database"}, "ground_state": {"method": "r²SCAN", "program": "our DFT code", "energy_above_hull_meV_per_atom": 42, "magnetic_order": "none"}, "notes_on_the_results": {"notes": ["Within 1.5 eV of the Fermi level the density of states, per eV and atom and averaged over about 0.1 eV, is highest (0.43) at +0.40 eV. It stays above half of that from −0.78 to +1.13 eV. Within 1.5 eV of the Fermi level it is lowest (0.10) at −1.00 eV."]}, "run_times": {"this_property": ["Our DFT code, r²SCAN single point with density of states, 2 runs (8 atoms, 400 k-points, 2,312-point k-mesh for the density of states): 12 s each on 16 vCPUs (AMD EPYC).", "Of these, the runs added for the analysis of the shells (methods run: r²SCAN) used 3.2 vCPU-minutes.", "Of these, the runs added for the analysis of the Fermi level (methods run: r²SCAN) used 3.2 vCPU-minutes.", "A calculation may also rest on runs that weren't added for it."]}}